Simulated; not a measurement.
{"material": "amorphous Ta₅₀Ti₃₅Bi₁₅ oxide", "nominal_atomic_percent": {"Bi": 4.72, "O": 68.5, "Ta": 15.75, "Ti": 11.02}, "how_its_cells_were_made": "The learned potential PET-MAD-S 1.6 cooled 6 melts of about 99 atoms (starting temperature 3800 to 4300 K) at 83 to 96 K/ps, with its pressure corrected to DFT's, to 45% of their starting temperature, and then to 300 K in a few ps. VASP, in r²SCAN+rVV10 without spin, then relaxed each glass's atoms and volume at 0 K. Springs kept the hot anions from pairing. So fast a quench leaves more disorder than a real glass has, and the composition may really crystallise or unmix.", "cell": "Number 2 of 6. One cell's values scatter about the glass's.", "atoms_in_the_cell": {"Bi": 4, "O": 68, "Ta": 16, "Ti": 11}, "structure": {"method": "A learned potential's quench, last relaxed in r²SCAN+rVV10 by our DFT code.", "cubic_cell_side_angstrom": 10.801, "positions_angstrom": {"Bi": [[4.57, 9.05, 2.17], [1.11, 8.91, 8.11], [2.45, 3.23, 9.53], [10.3, 10.46, 4.98]], "O": [[5.67, 10.26, 4.74], [1.99, 6.03, 3.55], [1.96, 2.29, 3.63], [2.52, 6.22, 10.39], [6.89, 2.46, 4.37], [0.9, 8.42, 10.28], [7.44, 9.69, 0.71], [9.34, 1.86, 5.52], [2.47, 4.71, 8.0], [4.97, 2.5, 9.5], [9.23, 3.96, 1.11], [0.53, 4.4, 10.13], [3.15, 8.14, 8.13], [2.04, 4.28, 1.91], [5.42, 7.16, 8.26], [3.77, 0.47, 2.85], [8.37, 9.8, 4.46], [5.07, 2.77, 2.48], [0.09, 6.14, 5.37], [6.43, 4.28, 9.99], [8.69, 3.74, 9.53], [9.75, 10.6, 7.12], [4.08, 4.66, 0.53], [10.27, 3.85, 3.68], [9.75, 8.82, 1.23], [6.4, 0.45, 2.53], [5.03, 7.98, 5.77], [8.87, 8.95, 9.17], [6.33, 7.98, 3.31], [8.62, 7.24, 4.48], [0.73, 6.78, 8.21], [7.12, 6.86, 6.27], [0.81, 2.2, 1.01], [3.51, 2.02, 0.7], [9.02, 6.59, 7.66], [1.97, 4.02, 5.48], [0.38, 2.18, 9.0], [3.98, 10.61, 9.75], [9.28, 1.06, 0.02], [4.62, 10.18, 7.36], [6.52, 0.87, 8.43], [7.35, 6.73, 9.82], [8.16, 4.39, 5.35], [8.66, 1.64, 8.24], [2.68, 8.05, 1.79], [3.01, 0.37, 5.42], [0.93, 1.63, 6.39], [4.58, 2.59, 5.22], [7.72, 6.74, 1.47], [0.8, 6.64, 1.3], [4.7, 8.27, 0.11], [9.54, 6.4, 10.56], [0.59, 8.71, 5.94], [6.52, 9.24, 9.05], [8.9, 1.45, 2.76], [10.46, 4.16, 7.06], [6.86, 1.94, 0.36], [6.69, 3.4, 7.28], [6.08, 5.18, 4.13], [4.8, 5.1, 6.39], [7.5, 9.27, 6.84], [6.63, 4.56, 1.53], [4.55, 6.49, 2.22], [2.47, 6.67, 6.13], [0.44, 8.61, 3.35], [3.04, 8.71, 4.4], [1.54, 10.51, 1.5], [3.25, 1.93, 7.62]], "Ta": [[7.38, 7.57, 8.14], [7.96, 5.08, 0.13], [2.81, 5.99, 1.45], [6.03, 3.87, 5.54], [8.14, 10.47, 8.19], [5.21, 3.22, 0.61], [7.84, 0.66, 1.32], [7.13, 8.48, 4.94], [0.59, 6.31, 10.14], [10.26, 2.31, 7.3], [10.2, 2.75, 10.78], [1.29, 4.11, 3.67], [4.64, 8.85, 9.2], [1.52, 7.63, 4.58], [0.87, 8.75, 1.4], [9.02, 6.0, 5.84]], "Ti": [[1.31, 5.32, 6.86], [4.21, 9.75, 5.59], [2.38, 1.36, 1.93], [8.38, 8.13, 0.34], [7.06, 2.77, 8.92], [4.24, 6.74, 6.83], [6.26, 6.11, 2.62], [8.74, 2.73, 4.1], [5.27, 1.4, 3.6], [4.61, 0.92, 8.47], [2.7, 2.06, 5.82]]}}, "density": {"method": "The volume that VASP's r²SCAN+rVV10 gave after the learned potential's quench.", "known_error": "It was 4% from the measured density (root mean square) in 45 oxide glasses and dense films.", "g_per_cm3": 7.04}, "thermal_conductivity": {"method": "Calculated by the harmonic theory of Allen and Feldman, in r²SCAN+rVV10 without spin, by our plane-wave PAW DFT code. That relaxed the cell's atoms again at its volume, to 0.003 eV/Å, and found its force constants by perturbation theory, at 500 eV and Γ. They were interpolated to 4×4×4 wavevectors, with the long-ranged forces of the Born charges. A mode's diffusivity sums its couplings to the others by the heat flux, and we gave that sum's delta function a Gaussian's standard deviation of 1.1 meV, which is four spacings of the lower half of the modes. The modes have Bose–Einstein statistics, and the structure is frozen at every temperature. Anharmonicity, the long free paths of sound waves, any electrons' heat and a film's interfaces are left out.", "known_error": "It usually reads low, and it failed its check on films. For about 55 bulk oxide glasses at room temperature, it gave a median 0.8 of the measured value, and 0.65 to 1.1 for eight in ten. About a quarter of those were measured as diffusivities, which we multiplied by our own heat capacities. For 19 oxide and nitride films the median was 0.8 too, but that range was 0.5 to 1.6, and it predicted the changes between one laboratory's films no better than assuming none. In–Zn and In–Ga–Zn oxides read 0.45 to 0.75, and no oxide of Hf or Zr could be checked. Other temperatures are nearly unchecked, and the cold values can be much lower still, as Si₃N₄'s was at 100 K.", "cautions": ["Some of these results are doubtful; see the notes after them."], "at_300_k_w_per_m_k": 0.814, "along_x_y_and_z_at_300_k_w_per_m_k": [0.825, 0.799, 0.818], "by_temperature_w_per_m_k": {"100 K": 0.38, "150 K": 0.541, "200 K": 0.661, "250 K": 0.749, "300 K": 0.814, "400 K": 0.897, "500 K": 0.945, "600 K": 0.975}, "notes_on_the_results": {"cautions": ["In this cell, some interpolated modes away from Γ are imaginary, and are left out."]}}, "dielectric_response": {"method": "Perturbation theory in r²SCAN+rVV10 by our DFT code, on a shifted 2×2×2 mesh, with the ions' part from the harmonic modes at Γ. One soft mode can dominate that part in a cell.", "known_error": "These weren't themselves checked against measurements. In 356 oxide cells both constants were a median 2% above those of a method in VASP, whose static constant erred by about 25% against measured oxides. That one was 1.6 to 1.8 times too high for five of nine films with much La or Zr, and only 0.4 to 0.6 of the four highest measured constants, those of Nb₂O₅, SrTa₂O₆, LaLuO₃ and a bismuth borate.", "electronic_dielectric_constant": 5.08, "static_dielectric_constant": 31.7, "mean_born_charges_e": {"Bi": 4.68, "O": -2.63, "Ta": 6.3, "Ti": 5.42}}, "run_times": ["r²SCAN+rVV10 relaxation, perturbation theory with a field and Allen–Feldman sums in our DFT code (99 atoms): 567 s on 16 vCPUs (AMD EPYC)."]}